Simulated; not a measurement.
{"formula": "Sr3CaPd", "space_group": "Cm", "property": "electric field gradients and quadrupole couplings", "method": {"name": "r²SCAN", "program": "our DFT code", "known_error": "In our tests on 74 crystals, 83 quadrupole couplings of various elements lay typically 10% from the measured ones, and within 25% four times in five, though small ones can be far off."}, "notes": ["The gradients are for atoms at rest. Vzz is the tensor's principal value of largest size. A coupling is the size of eQVzz/h, for the isotope's tabulated quadrupole moment Q (Stone, IAEA, INDC(NDS)-0833, 2021). A site's number counts its element's sites in the structure's order."], "caution": "Some of these results are doubtful; see the notes after them.", "structure": {"cell": {"a": 13.816, "b": 4.216, "c": 15.529, "beta": 115.55}, "sites": [["Sr", "2a", 0, 0, 0], ["Sr", "2a", -0.0103, 0, 0.3957], ["Sr", "2a", 0.2059, 0, 0.8619], ["Sr", "2a", 0.3163, 0, 0.1308], ["Sr", "2a", 0.656, 0, 0.2649], ["Sr", "2a", 0.6625, 0, 0.6319], ["Ca", "2a", 0.339, 0, 0.5151], ["Ca", "2a", 0.4591, 0, 0.7666], ["Pd", "2a", -0.0042, 0, 0.6379], ["Pd", "2a", 0.6502, 0, 0.979]], "relaxed_in": "r²SCAN", "starting_structure": "a calculated one from the Alexandria database"}, "values": {"sites": {"Sr1": {"Vzz_1e21_V_per_m2": 3.28, "asymmetry": 0.02, "isotope": "87Sr", "quadrupole_coupling_size_MHz": 24.2, "highest_NQR_line_MHz": 4.03}, "Sr2": {"Vzz_1e21_V_per_m2": -1.2, "asymmetry": 0.54, "isotope": "87Sr", "quadrupole_coupling_size_MHz": 8.84, "highest_NQR_line_MHz": 1.44}, "Sr3": {"Vzz_1e21_V_per_m2": 1.52, "asymmetry": 0.46, "isotope": "87Sr", "quadrupole_coupling_size_MHz": 11.2, "highest_NQR_line_MHz": 1.84}, "Sr4": {"Vzz_1e21_V_per_m2": 2.71, "asymmetry": 0.36, "isotope": "87Sr", "quadrupole_coupling_size_MHz": 20.0, "highest_NQR_line_MHz": 3.29}, "Sr5": {"Vzz_1e21_V_per_m2": 0.56, "asymmetry": 0.89, "isotope": "87Sr", "quadrupole_coupling_size_MHz": 4.15, "highest_NQR_line_MHz": 0.644}, "Sr6": {"Vzz_1e21_V_per_m2": 4.8, "asymmetry": 0.33, "isotope": "87Sr", "quadrupole_coupling_size_MHz": 35.4, "highest_NQR_line_MHz": 5.85}, "Ca1": {"Vzz_1e21_V_per_m2": 1.79, "asymmetry": 0.22, "Vzz_axis": "at 83° to its shortest bond (to Pd)", "isotope": "43Ca", "quadrupole_coupling_size_MHz": 1.77, "highest_NQR_line_MHz": 0.377}, "Ca2": {"Vzz_1e21_V_per_m2": 0.87, "asymmetry": 0.41, "Vzz_axis": "at 78° to its shortest bond (to Pd)", "isotope": "43Ca", "quadrupole_coupling_size_MHz": 0.858, "highest_NQR_line_MHz": 0.181}, "Pd1": {"Vzz_1e21_V_per_m2": 3.43, "asymmetry": 0.96, "isotope": "105Pd", "quadrupole_coupling_size_MHz": 54.8, "highest_NQR_line_MHz": 14.6}, "Pd2": {"Vzz_1e21_V_per_m2": 4.9, "asymmetry": 0.74, "isotope": "105Pd", "quadrupole_coupling_size_MHz": 78.3, "highest_NQR_line_MHz": 21.6}}}, "ground_state": {"method": "r²SCAN", "program": "our DFT code", "energy_above_hull_meV_per_atom": 34, "magnetic_order": "none"}, "notes_on_the_results": {"notes": ["The gradient at Pd1 and Pd2 is what is left of large parts that cancel. In our repeats of gradients over 0.3 × 10²¹ V/m² that passed our other checks, our DFT code's and VASP's sizes differed by over a quarter at 3 of 36 sites of Pd and 12 of 55 of Pt.", "At Sr1, Sr2, Sr3, Sr4, Sr5, Sr6, Pd1 and Pd2, a coarser mesh of k-points may change the gradient by up to a quarter, or by 0.04 × 10²¹ V/m² where it is small.", "Where the asymmetry is near 1, Vzz's sign and axis say little."]}, "run_times": {"this_property": ["Our DFT code, r²SCAN single point with electric field gradients, 2 runs (10 atoms): 38 s (480 k-points) and 79 s (1,152 k-points) on 16 vCPUs (AMD EPYC)."]}}